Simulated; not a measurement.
{"formula": "PbOsO3", "space_group": "Fd-3m", "property": "dilute substitutional solute", "of": {"solute": "Co"}, "method": {"name": "r²SCAN supercell, relaxed in a fixed cell and corrected for its strain", "program": "dft", "known_error": "In pure non-magnetic metals, plain r²SCAN missed 22 measured heats of solution by 0.13 eV on average and up to 0.5, 32 changes of volume by 0.6 Å³ and up to 3.8, with transition metals' the worst, and 18 bindings with a vacancy by 0.07 eV and up to 0.2, and all three heats at saturation were 0.3 to 0.7 eV too high; no compound was checked; no magnet was checked in this functional."}, "notes": ["One atom of Co took the place of one of Os or Pb or O in an antiferromagnetic supercell of 80 atoms that repeats every 10.3 Å, and the atoms were relaxed in the fixed cell. Each of five unlike sites was calculated.", "The values leave out spin–orbit coupling.", "The remaining notes are on the crystal's structure and ground state.", "Without a U, r²SCAN can turn an insulating oxide or halide with moments into a metal.", "The magnetic orders were compared without spin–orbit coupling, which is strong on Os, and can change which is lowest.", "r²SCAN can give a metal moments that are too large, or that the real one lacks, and can choose the wrong order."], "caution": "The crystal's structure or ground state is in some doubt; see the notes after the results.", "values": {"replaces": "Os", "heat_of_solution_from_its_element_eV": -0.96, "chemical_potential_of_the_replaced_atom_for_that_heat_from_its_element_eV": 0.0, "heat_of_solution_at_saturation_eV": -0.08, "change_of_volume_Å3_per_solute_atom": -5.1}, "structure": {"origin_choice": 2, "cell": {"a": 10.342}, "sites": [["Pb", "16c", 0, 0, 0], ["Os", "16d", 0.5, 0.5, 0.5], ["O", "48f", 0.4308, 0.125, 0.125]], "relaxed_in": "r²SCAN", "starting_structure": "a calculated one from the Materials Project"}, "ground_state": {"method": "r²SCAN", "program": "dft", "energy_above_hull_meV_per_atom": 71, "magnetic_order": "antiferromagnetic"}, "notes_on_the_results": {"notes": ["Its heat of solution on Os is −0.96 eV, counted from ferromagnetic fcc Co (space group Fm-3m, lower in r²SCAN than its usual form), so dissolving it gives off heat. By these energies the host lies above a mixture of other phases, and so can't grow in equilibrium. The conditions that those would set stand in for its growth, with a chemical potential, counted from the element at 0 K, of 0.00 eV for Os. The heat would be 1.18 eV on Pb, 4.14 eV on O, 4.22 eV on O and 4.23 eV on O. At saturation the heat on Os is −0.08 eV, with chemical potentials, counted from the elements at 0 K, of −0.88 eV for Co and 0.00 eV for Os, in equilibrium with elemental Os, solid Pb₁₄Os₁₀O₃₉ (structure by analogy), solid Pb₃Os₃O₁₀ (structure by analogy) and solid Co₃O₄ from the Materials Project. That heat depends on how stable solid Pb₁₄Os₁₀O₃₉ and solid Pb₃Os₃O₁₀ really are, for which only a predicted structure was used. With little or no cost even then, it may dissolve far beyond the dilute limit, or form a compound that isn't listed. The host lies 71 meV per atom above its competing phases of other formulas, and is taken as level with them for the chemical potentials, which is a convention: setting them by the host and some of those phases could move a heat by many times that much. r²SCAN puts the magnetic metal Co too low in energy beside many of its compounds, so a heat that is counted from it may be some tenths of an eV too high, above all where the solute loses its moment.", "With the Co on Os, relaxing moves the nearest atoms: 6 O by 0.01 Å inwards on average. The Co stays on the site, and as nearest neighbours has 6 O at 1.95 Å. By the cell's stress and the host's bulk modulus, each atom of Co would shrink the crystal by 5.1 Å³, or 37% of a mean atom's volume. The Co itself has next to no moment. The cell has a net moment of 2.04 μB.", "On Pb the Co would change the volume by −4.3 Å³, ends 0.70 Å off the site, has a moment of 2.13 μB, and has 3 O at 2.03 to 2.08 Å. On O it would change the volume by +7.4 Å³, ends 0.67 Å off the site, has a moment of 1.47 μB, and has 2 O at 2.23 to 2.58 Å, 2 Os at 2.24 to 2.27 Å and 2 Pb at 2.50 to 2.61 Å. On O it would change the volume by +7.9 Å³, ends 0.71 Å off the site, has a moment of 1.51 μB, and has 2 Os at 2.23 to 2.26 Å, 2 O at 2.33 to 2.58 Å and 2 Pb at 2.51 to 2.63 Å. On O it would change the volume by +7.5 Å³, ends 0.76 Å off the site, has a moment of 1.60 μB, and has 2 Os at 2.25 Å, 2 O at 2.39 to 2.48 Å and 2 Pb at 2.51 to 2.63 Å.", "No site between the atoms was calculated. Each cell was relaxed again after the Co had been pushed 0.3 Å off its place, so that no symmetry could hold it. That lowered the cell's energy by 0.06 eV for the lone Co on Pb, 0.09 eV for the lone Co on O and 0.06 eV for the lone Co on O, and the results above are for those forms. A lower form may still have been missed. Zero-point motion and the entropy of vibrations are left out.", "The remaining notes are on the crystal's structure and ground state.", "In its magnetic order, a distortion shifts atoms by up to 0.06 Å, which is averaged out in the structure that is given."]}, "run_times": {"this_property": ["Choice of a supercell: 3 s on 16 vCPUs (Intel Xeon).", "r²SCAN single point, 27 runs (spin-polarised): from 40 s (40 atoms, 256 k-points) to 21 min (80 atoms, 128 k-points) on 16 vCPUs, summing to 3.2 h.", "r²SCAN relaxation in a fixed cell, 20 runs (80 atoms, 3×3×3 k-mesh, spin-polarised): from 3.5 min (6 steps) to 18 min (11 steps) on 16 vCPUs, summing to 2.7 h.", "Together these used 94 vCPU-hours.", "Its runs, timed or not, include those on the perfect crystal, but not any shared ones behind its elements' energies and its competing phases."]}}